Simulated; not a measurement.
{"formula": "Ca3SiO5", "space_group": "R3m", "property": "refractive index and optical absorption", "method": {"name": "r²SCAN by independent particles, moved to HSE06's gap, without excitons, local fields, phonons or spin–orbit coupling", "program": "dft", "known_error": "In our tests on 54 crystals with direct gaps over 1.2 eV, it missed the refractive index measured below the gap by 3% on average, while Abbe numbers were about a quarter too high, and absorption near the edge was often only half the measured."}, "notes": ["The remaining notes are on the crystal's structure and ground state.", "The gap in r²SCAN is typically 20 to 30% too narrow, by our tests."], "structure": {"cell": {"a": 7.119, "c": 25.142}, "sites": [["Ca", "9b", 0.1504, 0.8496, 0], ["Ca", "9b", 0.1663, 0.8337, 0.7769], ["Ca", "9b", 0.1829, 0.8171, 0.5547], ["Si", "3a", 0, 0, 0.2239], ["Si", "3a", 0, 0, 0.4379], ["Si", "3a", 0, 0, 0.6587], ["O", "3a", 0, 0, 0.059], ["O", "3a", 0, 0, 0.1595], ["O", "3a", 0, 0, 0.3721], ["O", "3a", 0, 0, 0.5928], ["O", "3a", 0, 0, 0.8294], ["O", "3a", 0, 0, 0.945], ["O", "9b", 0.1239, 0.8761, 0.6816], ["O", "9b", 0.125, 0.875, 0.4599], ["O", "9b", 0.208, 0.792, 0.9109]], "relaxed_in": "r²SCAN", "starting_structure": "a calculated one from the Materials Project"}, "values": {"refractive_index_at_long_wavelengths": 1.72, "electronic_permittivity": 2.94, "refractive_index_at_589_nm": 1.74, "birefringence_at_long_wavelengths": 0.001, "birefringence_at_589_nm": 0.001, "abbe_number": 51, "onset_of_direct_absorption_at_1_per_μm_eV": 5.48, "onset_above_band_gap_eV": 0.66, "onset_of_direct_absorption_at_10_per_μm_eV": 6.83, "direct_absorption_at_589_nm_per_μm": 0, "efficiency_of_an_ideal_solar_cell_0.5_μm_thick_by_direct_absorption_percent": 0.0}, "measured": ["Measured: refractive index 1.722 (hexagonal, at 589 nm, in the basal plane).", "Measured: refractive index 1.716 (hexagonal, at 589 nm, along c).", "Measured: refractive index 1.718 (hatrurite, at 589 nm, along c).", "Measured: size of the birefringence 0.006 (hatrurite, at 589 nm, approximate value, natural mineral)."], "ground_state": {"method": "r²SCAN", "program": "dft", "energy_above_hull_meV_per_atom": 52, "magnetic_order": "none"}, "notes_on_the_results": {"notes": ["Every transition is moved up by 1.00 eV, which makes the least direct gap 4.82 eV, as in HSE06. That is also its band gap.", "The transition across r²SCAN's least direct gap, at Γ, is weak: its Kane energy 2|p|²/m is 0.25 eV, as a mean over polarisations (0.00 across c and 0.76 along c). The first transition at that point whose mean Kane energy is 1 eV or more lies 0.62 eV higher.", "Direct absorption that is under 1 per μm, but can still matter in a thick piece, begins at the least direct gap of 4.82 eV.", "Some polarisation reaches 1 per μm at 5.17 eV, and each has done so by 5.48 eV. But they don't all reach it at once until 6.21 eV. By axis, it is first reached at 5.47 eV across c and 5.17 eV along c.", "Up to 12 eV, the mean ε₂, smoothed, has peaks of 2.8 at 8.3 eV, 4.4 at 10.4 eV and 3.8 at 11.3 eV.", "The onsets share the error of HSE06's gap. In our tests on crystals other than halides to which it gave 4 to 6 eV, HSE06 missed 14 measured band gaps by 0.4 eV on average, nearly always too narrow, and 28 edges of absorption by as much, either way.", "The remaining notes are on the crystal's structure and ground state.", "Another structure of this formula, one from the Materials Project in space group P-1, lies 36 meV per atom below the crystal."]}, "run_times": {"this_property": ["HSE06 single point (27 atoms, 16 k-points): 40 s on 16 vCPUs (AMD EPYC).", "r²SCAN single point with independent-particle optics, 2 runs (27 atoms, 4×4×4 k-mesh): 36 s (1 k-point for the optics, 92 empty bands) and 15 min (125 empty bands) on 4 vCPUs (AMD EPYC).", "Together these used 74 vCPU-minutes."]}}